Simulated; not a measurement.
{"formula": "Nb3Cr8Al", "space_group": "R3m", "property": "orbital make-up of the electronic states", "method": {"name": "r²SCAN, with Löwdin's projections of the states", "program": "our DFT code", "known_error": "In our tests on 61 crystals, our DFT code and VASP agreed within 0.05 eV on a centre and 1 point on a share nine times in ten, but another choice of orbitals often changes a share by 10 to 60% of itself, and typically moves a centre by 0.1 eV, or by 0.3 for an early metal's d and 0.7 for a metal's p."}, "notes": ["Our DFT code projects the states on free atoms' orbitals, made orthogonal by Löwdin's method, and our own script averages over energy, so counts and shares are approximate.", "A shell's centre is the mean energy of the middle 80% of its filled states, over all its element's atoms, and its marks are the means around their 10% and 90% points. Its count includes its share of the bonds, so a formally empty shell has one too.", "Energies are from the Fermi level, and states are counted down to −17 eV. A shell may have gaps between its marks, so its centre is a mean and needn't be a level. Weight in a distant band can pull a mark far out, and the centre too.", "Densities of states are of both spins, and are converged to about 5%, except beside narrow peaks and in dips. Those at the Fermi level are averaged over about 0.1 eV, so beside a steep edge they take in its tail.", "The rest of the states lies in shells that aren't named, such as most elements' outer s, or in no orbital, as between the atoms. Most metals' empty p shells aren't projected on, so their neighbours' counts and shares take in part of that weight.", "The remaining notes are on the crystal's structure and ground state.", "r²SCAN puts the magnetic metals Cr, Fe and Co too low in energy beside many of their compounds, so one that has been made can seem unstable, most of all where that element is among its competing phases."], "values": {"filled_shells": {"Nb 4d": {"electrons_per_atom": 4.2, "centre_eV": -2.29, "lower_mark_eV": -4.2, "upper_mark_eV": -0.8}, "Cr 3d": {"electrons_per_atom": 5.2, "centre_eV": -2.05, "lower_mark_eV": -3.8, "upper_mark_eV": -0.7}, "Al 3p": {"electrons_per_atom": 2.3, "centre_eV": -3.24, "lower_mark_eV": -5.2, "upper_mark_eV": -1.3}}, "states_at_the_fermi_level_per_eV_per_atom": 0.55, "mean_states_per_eV_per_atom_in_ranges_from_the_fermi_level": {"−1.5 to 0 eV": 1.03, "−0.3 to 0 eV": 0.55, "0 to 0.3 eV": 0.62, "0 to 1.5 eV": 1.15}, "shares_at_the_fermi_level_percent": {"Cr 3d": 73, "Nb 4d": 18, "Al 3p": 1, "the rest": 8}, "states_at_the_fermi_level_per_eV_per_atom_of_its_element": {"Nb 4d": 0.39, "Cr 3d": 0.6, "Al 3p": 0.082}}, "structure": {"cell": {"a": 4.849, "c": 23.775}, "sites": [["Nb", "3a", 0, 0, 0], ["Nb", "3a", 0, 0, 0.1264], ["Nb", "3a", 0, 0, 0.503], ["Cr", "3a", 0, 0, 0.314], ["Cr", "3a", 0, 0, 0.8137], ["Cr", "9b", 0.1664, 0.8336, 0.8979], ["Cr", "9b", 0.1675, 0.8325, 0.3962], ["Al", "3a", 0, 0, 0.6263]], "relaxed_in": "r²SCAN", "starting_structure": "a calculated one from the Materials Project"}, "ground_state": {"method": "r²SCAN", "program": "our DFT code", "energy_above_hull_meV_per_atom": 195, "magnetic_order": "none"}, "notes_on_the_results": {"notes": ["Within 1.5 eV of the Fermi level the density of states, per eV and atom and averaged over about 0.1 eV, is highest (1.77) at the upper end of that range. Within 1.5 eV of the Fermi level it is lowest (0.54) at −0.05 eV."]}, "run_times": {"this_property": ["Our DFT code, r²SCAN single point with density of states (12 atoms, 9×9×9 k-mesh, 16×16×16 k-mesh for the density of states): 79 s on 16 vCPUs (AMD EPYC)."]}}